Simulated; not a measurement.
{"formula": "Cu4Au3Al2", "space_group": "P-1", "property": "relaxed structure and formation energy", "method": {"name": "r²SCAN", "program": "our DFT code", "known_error": "On alloys and other crystals with few anions or none in our tests, it missed measured formation enthalpies by 0.05 eV per atom and volumes by 1.5% on average. Its competing phases and elements may have used any of our builds. Put on one zero, their energies agreed within 0.13 meV per atom in nine of ten, but about one magnetic run in fifty ended in another state."}, "notes": ["DFT took every step of the relaxation. No distortion of lower symmetry was looked for, except any that an order of spins or orbitals brings, so the crystal may be unstable against one.", "The values with spin–orbit coupling rest on a further run, with no atom moved. All the others leave it out. In our tests on six compounds, our DFT code and VASP differed by 0.01 eV per atom on average in the coupling's effect on the formation energy.", "The hull is built from a list of measured and predicted phases of these elements, in the same method. Most of those were relaxed by a learned potential and then loosely by DFT, which in a few left the potential's cell as it was.", "In our tests the cohesive energies of 22 transition metals missed by 0.4 eV per atom on average, and a compound carries its elements' errors in proportion.", "The states at the Fermi level are averaged over about 0.1 eV.", "A label such as Cu1 counts that element's sites, in the structure's order.", "The formation energy is relative to fcc Cu, fcc Au and fcc Al.", "Our list of phases has no other structure of this formula, so none was compared."], "caution": "Some of these results are doubtful; see the notes after them.", "structure": {"cell": {"a": 4.527, "b": 4.767, "c": 7.021, "alpha": 72.42, "beta": 77.53, "gamma": 62}, "sites": [["Cu", "2i", 0.1116, 0.7747, 0.6624], ["Cu", "2i", 0.3218, 0.3596, 0.9961], ["Au", "1a", 0, 0, 0], ["Au", "2i", 0.449, 0.1268, 0.6703], ["Al", "2i", 0.2309, 0.54, 0.3242]], "relaxed_in": "r²SCAN", "before_relaxation": {"source": "a calculated one from the Alexandria database", "space_group": "P-1", "cell": {"a": 4.546, "b": 4.842, "c": 7.111, "alpha": 72.02, "beta": 78.08, "gamma": 62.54}, "sites": [["Cu", "2i", 0.1129, 0.7728, 0.6632], ["Cu", "2i", 0.321, 0.3603, 0.9962], ["Au", "1a", 0, 0, 0], ["Au", "2i", 0.4496, 0.1299, 0.6683], ["Al", "2i", 0.2299, 0.5384, 0.322]]}}, "values": {"formation_energy_eV_per_atom": -0.202, "energy_above_hull_meV_per_atom": 25, "cohesive_energy_eV_per_atom": 3.87, "band_gap_eV": 0.0, "states_at_fermi_level_per_eV_per_atom": 0.29, "unenhanced_sommerfeld_coefficient_mJ_per_K2_per_mol_of_atoms": 0.68, "density_g_per_cm3": 11.75, "volume_Å3_per_atom": 14.12, "magnetic_order": "none", "formation_energy_with_spin_orbit_eV_per_atom": -0.219, "band_gap_with_spin_orbit_eV": 0.0, "states_at_fermi_level_with_spin_orbit_per_eV_per_atom": 0.29, "dimensions_of_bonding": 3, "is_polar": false, "nearest_neighbours_Å": {"Cu–Cu": 2.55, "Cu–Al": 2.58, "Au–Al": 2.62}, "neighbours": {"Cu1": "4 Al at 2.59 to 2.91 Å, 3 Cu (1 at 2.59, 1 at 2.61 and 1 at 2.87 Å) and 5 Au at 2.66 to 2.80 Å [cuboctahedron]", "Cu2": "5 Cu at 2.55 to 3.01 Å, 2 Al at 2.58 and 2.77 Å and 5 Au at 2.68 to 2.73 Å [cuboctahedron]", "Au1": "2 Al at 2.63 Å, 8 Cu at 2.70 to 2.75 Å and 2 Au at 2.85 Å [cuboctahedron]", "Au2": "4 Al at 2.62 to 2.80 Å, 6 Cu at 2.66 to 2.80 Å and 2 Au at 2.85 Å [cuboctahedron]", "Al": "6 Cu at 2.58 to 2.91 Å, 5 Au at 2.62 to 2.80 Å and 1 Al at 2.93 Å [cuboctahedron]"}, "lowest_mixture_of_other_formulas": [{"formula": "Cu2AuAl", "space_group": "Pmmn", "share_of_atoms": 0.687, "formation_energy_eV_per_atom": -0.245, "structure_is_by_analogy": true}, {"formula": "Cu3Au4Al", "space_group": "I4/mmm", "share_of_atoms": 0.242, "formation_energy_eV_per_atom": -0.16, "structure_is_from": "Alexandria"}, {"formula": "CuAu4Al2", "space_group": "R-3m", "share_of_atoms": 0.071, "formation_energy_eV_per_atom": -0.293, "structure_is_from": "Alexandria"}], "energy_above_that_mixture_meV_per_atom": 25}, "notes_on_the_results": {"notes": ["Started from a learned potential's guess instead, DFT relaxes the crystal into another form, which isn't clearly lower.", "The relaxed crystal is itself among the listed phases, one from Alexandria.", "No lower state came from starting with parallel spins."]}, "run_times": {"relaxation_and_ground_state": ["The learned potential PET-MAD, first guess at the structure, which DFT may not use (9 atoms): 13 s on 4 vCPUs (Intel Xeon).", "Our DFT code, r²SCAN single point, 9 runs (9 atoms): from 11 s (75 k-points, spin-polarised) to 49 s (288 k-points, spin-polarised, light settings) on 4 vCPUs (Intel Xeon), summing to 4.4 min.", "Our DFT code, r²SCAN single point (9 atoms, 288 k-points, spin-polarised, light settings): 6 s on 16 vCPUs (AMD EPYC).", "Our DFT code, r²SCAN relaxation, 2 runs (9 atoms): 12 s (120 k-points, 5 steps) and 80 s (336 k-points, 8 steps) on 4 vCPUs (Intel Xeon 6975P-C).", "Our DFT code, r²SCAN relaxation, 3 runs (9 atoms): from 24 s (320 k-points, 8 steps) to 2.2 min (792 k-points, 6 steps) on 16 vCPUs, summing to 3.7 min.", "Our DFT code, r²SCAN single point with band energies (9 atoms, 360 k-points, bands at 930 k-points): 4 s on one H100 GPU.", "Our DFT code, r²SCAN single point with density of states (9 atoms, 144 k-points, 1,152-point k-mesh for the density of states): 25 s on 4 vCPUs (Intel Xeon 6975P-C).", "Our DFT code, r²SCAN+SOC single point with density of states (9 atoms, 144 k-points, 1,152-point k-mesh for the density of states): 4 s on one H100 GPU.", "Together these used 87 vCPU-minutes and 8 s of an H100."]}}